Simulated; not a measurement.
{"fragment": "AlCl2", "formula": "AlCl2", "face": "CoAl(110)", "about": "Part of a network of reactions for the thermal atomic layer deposition of CoAl on itself. The slab was cut from the crystal at rev-vdW-DF2's lattice (a = 2.839 Å), and is 6.2 Å thick, with its lowest 50% of atoms held and Al and Co outermost. It's the face that NiAl and RhAl have lowest in rev-vdW-DF2, and its surface energy is 5% above that of CoAl's own lowest, (210), at the middle of the film's range of chemical potentials. In rev-vdW-DF2's tests of this slab with Cl, CO and an adatom, a finer k-mesh than the energies' moved an energy of adsorption by up to 0.02 eV (0.8%), a wider cell (where the site was the same) by 0.006 eV (0.3%), and more held layers by 0.04 eV (1.9%), where the percentages are of those energies' mean size. The clean slab has no moment in rev-vdW-DF2, but r²SCAN+rVV10 has a magnetic state that is 41 meV an atom lower, which isn't used.", "method": "Plane-wave PAW DFT. rev-vdW-DF2 made the structures and vibrations, from starts that learned potentials proposed, and r²SCAN+rVV10, optB88-vdW and RPBE are single points on those structures. optB88-vdW is close kin to rev-vdW-DF2, so their agreement shows little, and RPBE has no dispersion, so it binds large fragments too weakly. A star marks what is adsorbed. Each fragment is alone in its cell on a clean face, where a film that grows is crowded and rough. Energies are electronic, with no zero-point energy unless they say so. The slab is Al32Co32, with its lowest 32 atoms held, in a cell of 0.91 nm² by 22.5 Å, with a dipole correction. Its k-mesh is 2×2 shifted for structures and 3×3 shifted for energies, which are extrapolated from a Gaussian smearing of 0.2 eV. Each energy had a search for lower electronic states. rev-vdW-DF2's also tested for a magnet, and the other methods have spin only where it found one. Free molecules and solids were relaxed in rev-vdW-DF2 too, in cells and meshes of their own, and each method has one cutoff for them and the slab. Atoms count as bonded within 1.22 times the sum of their covalent radii plus 0.1 Å, and hollows of different stacking aren't told apart. Wavenumbers are with the slab held still, so by the reduced mass the stretch of a bond to one of its atoms is too low, by up to about half where that atom is much the lighter.", "search": "The learned potential PET-MAD relaxed 112 starts, which were made by docking it at random sites. It then tried 64 changes to the lowest. Another learned potential relaxed 144 more starts. DFT relaxed 5 of the proposed structures.", "known_errors": ["Against 9 binding energies of H, O and small molecules on Ru, Rh and Ir, derived from measurements, the mean absolute error was 0.33 eV (29% of the mean size) in rev-vdW-DF2, 0.49 (43%) in r²SCAN+rVV10, 0.33 (29%) in optB88-vdW and 0.29 (25%) in RPBE. In rev-vdW-DF2, all of them were too strong. RPBE's error is mostly that of NH₃ and two alkanes, which it binds too weakly or not at all. In rev-vdW-DF2, 7 differences between them of over 0.2 eV (0.61 on average) were 25% off, and 100% had the right sign. So rev-vdW-DF2 missed our pass mark (0.2 eV and 25%, with differences under 50% off and 85% right in sign). Trends between faces are barely tested. No measured case had a halogen, a precursor or a large ligand, or was on Mo or a compound.", "In all 26 whole reactions that were checked against tabulated enthalpies (of metal halides, carbonyls and RuO₄), all four methods put the way from the gaseous precursor to the film too far uphill, by a mean 1.6 to 1.9 eV a molecule (47% to 57% of the mean size). Their spread doesn't show this error, and how it's shared among the steps is unknown.", "A random 75 early fragments were searched again, about three times as hard and from another seed. In rev-vdW-DF2 that found a state over 0.1 eV lower (3% of a mean formation energy) in 6 of them, by at most 0.8 eV. The larger ones among them had had about 50 to 65 starts on PET-MAD, where later ones have 112."], "first_starts_that_became_something_else_on_PET-MAD": {"AlCl* + Cl*": 34, "Al* + 2 Cl*": 1}, "formation_energy_eV": {"reaction": "Al(solid) + 2 HCl(g) → AlCl2* + H2(g)", "rev-vdW-DF2": -3.81, "r²SCAN+rVV10": -4.11, "optB88-vdW": -4.0, "RPBE": -3.11, "range": "1.00 eV, 27% of their mean size (0.30 eV without RPBE)", "signs": "agree"}, "in_rev-vdW-DF2": {"bonded": "Al to 2 Al and 1 Co; Cl to 1 Co", "bonds_to_the_slab_Å": {"Al1–Co(s)": [2.24], "Al1–Al(s)": [3.01, 3.02], "Cl2–Co(s)": [2.42]}, "own_bonds_Å": {"Al1–Cl2": 2.26, "Al1–Cl3": 2.11}, "bader_charge_e": 0.41, "bader_charges_e": {"Al1": 1.94, "Cl2": -0.73, "Cl3": -0.8}, "work_function_eV": {"clean": 5.0, "with_it": 5.45}, "d_band_centre_of_the_bonded_atoms_when_clean_eV": -0.72, "largest_move_of_a_slab_atom_Å": 0.14, "wavenumbers_cm-1": "23 47 59 90 163 166 214 360 537", "poses_and_their_eV_above_it_on_the_structures_mesh": [["Al to 2 Al and 1 Co; Cl to 1 Co", 0.0], ["Al to 2 Al and 2 Co", 0.04], ["Al to 2 Al and 1 Co; Cl to 1 Co", 0.16]], "structure_Å": "Al1 0.00 0.00 1.99; Cl2 1.27 1.83 2.35; Cl3 -0.53 -0.78 3.88; Al(s) -1.21 1.85 -0.07; Al(s) 2.14 -0.52 -0.07; Co(s) -0.34 -0.47 -0.18; Co(s) 1.30 1.85 -0.06"}, "run_times": ["a search for a fragment's poses with the learned potential PET-MAD (67 atoms): 418 s on 16 vCPUs (AMD EPYC).", "relaxations with a learned potential, and not DFT (67 atoms): 14 s on one shared H100.", "rev-vdW-DF2 relaxation of a slab, 6 runs (64 to 67 atoms): 17 to 79 s each on 16 vCPUs (AMD EPYC).", "rev-vdW-DF2 single point on a slab, with a search for lower electronic states, 4 runs (64 to 67 atoms): 11 to 439 s each on 16 vCPUs (AMD EPYC).", "r²SCAN+rVV10 single point on a slab, with a search for lower electronic states, 2 runs (64 to 67 atoms): 62 to 139 s each on 16 vCPUs (AMD EPYC).", "optB88-vdW single point on a slab, with a search for lower electronic states, 2 runs (64 to 67 atoms): 23 to 33 s each on 16 vCPUs (AMD EPYC).", "RPBE single point on a slab, with a search for lower electronic states, 2 runs (64 to 67 atoms): 15 to 32 s each on 16 vCPUs (AMD EPYC).", "rev-vdW-DF2 force constants of an adsorbate by finite differences in the DFT code (67 atoms): 207 s on 16 vCPUs (AMD EPYC)."]}